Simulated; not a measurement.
{"formula": "YAuGe", "space_group": "P6_3mc", "property": "relaxed structure and ground state", "method": {"name": "BLYP", "program": "dft", "in_general": "The crystal is relaxed with density functional theory in a plane-wave PAW code, using BLYP, a GGA functional, with spin. DFT starts from a learned potential's guess (PET-MAD or PET-OMat) where that lies near the starting structure, and from the starting structure too where the guess goes far. A few collinear magnetic orders are tried wherever a moment survives, and the relaxation keeps the starting symmetry unless such an order lowers it. All this is at 0 K, for perfectly ordered crystals, without zero-point energy, spin–orbit coupling, a Hubbard U or long-range dispersion forces."}, "values": {"volume_Å3_per_atom": 22.55, "density_g_per_cm3": 8.8, "formation_energy_eV_per_atom": -0.821, "band_gap_eV": 0.0, "magnetic_order": "none"}, "structure": {"cell": {"a": 4.536, "c": 7.592}, "sites": [["Y", "2a", 0, 0, 0], ["Au", "2b", "1/3", "2/3", 0.2082], ["Ge", "2b", "1/3", "2/3", 0.7959]], "relaxed_in": "BLYP", "starting_structure": "a measured one from the Crystallography Open Database", "before_relaxation": {"space_group": "P6_3mc", "cell": {"a": 4.41, "c": 7.309}, "sites": [["Y", "2a", 0, 0, 0], ["Au", "2b", "1/3", "2/3", 0.2159], ["Ge", "2b", "1/3", "2/3", 0.7909]]}}, "measured": ["Measured at an unlisted temperature: a = 4.410 Å and c = 7.309 Å (Schnelle et al., Journal of Physics Condensed Matter, 1997; COD 1510171). The relaxed volume is 9.9% larger. In the measured cell, the relaxed fractional coordinates put every atom within 0.05 Å of its measured place."], "notes_on_the_results": {"notes": ["Relaxed YAuGe: space group P6_3mc, 6 atoms in the primitive cell, 22.55 Å³ per atom, 8.80 g/cm³", "Neighbours: Y has 6 Ge (3 at 3.04 and 3 at 3.45 Å) and 6 Au (3 at 3.06 and 3 at 3.43 Å). Au has 4 Ge (3 at 2.70 and 1 at 3.13 Å) and 6 Y (3 at 3.06 and 3 at 3.43 Å). Ge has 4 Au (3 at 2.70 and 1 at 3.13 Å) and 6 Y (3 at 3.04 and 3 at 3.45 Å). The shortest Y–Y distance is 3.80 Å.", "Formation energy: −0.821 eV per atom, from hcp Y (space group P6_3/mmc), fcc Au (space group Fm-3m) and Ge (space group Fd-3m).", "Magnetism: no moments. No lower state came from starting with parallel spins.", "Band gap (BLYP): none, as the valence and conduction bands overlap, by at least 0.29 eV. The density of states at the Fermi level, averaged over about 0.1 eV, is 0.14 per eV per atom."]}, "run_times": {"this_calculation": ["BLYP single point, 5 runs (6 atoms): from 8 s (75 k-points, spin-polarised) to 17 s (847 k-points) on 4 vCPUs (Intel Xeon), summing to 56 s.", "BLYP relaxation (6 atoms, 405 k-points, 7 steps): 26 s on 4 vCPUs (Intel Xeon).", "BLYP single point with band energies, 4 runs (6 atoms, 486 k-points): from 13 s (bands at 6 k-points) to 39 s (bands at 471 k-points) on 4 vCPUs (Intel Xeon), summing to 98 s.", "Together these used 12 vCPU-minutes."]}}